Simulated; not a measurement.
{"material": "amorphous Si₅₈Al₁₅B₁₄Sr₁₃ oxynitride with 58% N", "nominal_atomic_percent": {"Al": 6.42, "B": 5.99, "N": 33.18, "O": 24.03, "Si": 24.82, "Sr": 5.56}, "how_its_cells_were_made": "The learned potential PET-MAD-S 1.6 cooled 6 melts of about 99 atoms (starting temperature 4000 to 4300 K) at 110 to 120 K/ps, with its pressure corrected to DFT's, to 45% of their starting temperature, and then to 300 K in a few ps. VASP, in r²SCAN+rVV10 without spin, then relaxed each glass's atoms and volume at 0 K. Springs kept the hot anions from pairing. So fast a quench leaves more disorder than a real glass has, and the composition may really crystallise or unmix.", "cell": "Number 1 of 6. One cell's values scatter about the glass's.", "atoms_in_the_cell": {"Al": 6, "B": 6, "N": 32, "O": 23, "Si": 24, "Sr": 5}, "structure": {"method": "A learned potential's quench, last relaxed in r²SCAN+rVV10 by our DFT code.", "cubic_cell_side_angstrom": 10.595, "positions_angstrom": {"Al": [[0.61, 0.63, 3.94], [9.96, 2.28, 9.65], [5.35, 1.58, 9.49], [8.24, 3.92, 3.11], [7.13, 8.6, 2.74], [3.5, 6.77, 3.04]], "B": [[6.73, 8.43, 5.89], [5.62, 10.53, 7.16], [8.21, 6.78, 0.91], [6.47, 10.27, 1.11], [7.71, 5.98, 9.84], [6.57, 0.28, 5.4]], "N": [[6.01, 5.39, 5.96], [3.56, 2.09, 9.02], [7.89, 5.5, 3.97], [3.35, 7.61, 1.37], [10.45, 8.45, 8.65], [10.43, 10.16, 0.22], [2.72, 1.33, 1.02], [8.83, 1.77, 0.35], [5.84, 3.22, 4.41], [6.12, 0.83, 0.43], [2.77, 5.57, 10.11], [5.2, 7.43, 9.87], [5.05, 5.81, 3.41], [2.16, 1.69, 3.68], [8.68, 7.08, 10.13], [2.23, 2.13, 6.31], [5.77, 9.09, 1.56], [2.82, 7.73, 8.32], [0.9, 4.17, 4.71], [7.06, 2.78, 2.16], [2.05, 5.6, 2.39], [9.82, 0.7, 2.76], [1.07, 3.14, 9.94], [8.44, 7.44, 2.13], [6.69, 7.92, 4.54], [1.79, 10.02, 8.36], [0.07, 6.85, 3.95], [6.81, 9.79, 6.31], [2.86, 7.68, 4.43], [7.3, 5.43, 8.58], [6.56, 2.98, 9.74], [7.19, 0.7, 4.18]], "O": [[4.61, 3.35, 6.99], [6.09, 0.51, 8.32], [8.82, 2.81, 4.3], [4.65, 5.82, 8.0], [7.18, 3.2, 6.98], [3.82, 9.63, 10.21], [7.85, 10.1, 1.58], [9.09, 3.44, 8.67], [0.77, 7.21, 0.45], [3.43, 4.03, 4.66], [4.03, 3.38, 2.28], [6.63, 7.64, 7.09], [9.85, 4.96, 2.56], [1.13, 9.56, 4.0], [10.11, 0.87, 8.51], [4.74, 1.1, 3.07], [7.42, 5.63, 0.58], [9.98, 0.81, 5.25], [5.44, 0.87, 5.96], [0.98, 8.1, 6.23], [4.38, 9.77, 7.41], [0.29, 5.72, 8.99], [2.25, 4.28, 7.84]], "Si": [[1.55, 4.67, 9.27], [2.13, 3.0, 4.85], [1.32, 8.42, 7.76], [5.9, 3.66, 6.05], [8.87, 1.2, 4.08], [7.2, 2.2, 0.55], [6.19, 6.12, 7.48], [10.35, 7.11, 9.73], [6.18, 1.91, 3.36], [3.36, 1.88, 2.45], [1.23, 8.01, 4.57], [3.14, 2.84, 7.51], [0.23, 10.16, 9.18], [6.42, 6.17, 4.43], [3.9, 6.61, 9.21], [9.32, 0.38, 1.19], [4.62, 8.38, 0.51], [0.76, 5.24, 3.43], [2.45, 2.18, 10.27], [2.18, 6.41, 0.92], [4.63, 4.18, 3.57], [7.48, 3.69, 8.55], [3.37, 9.39, 8.66], [9.15, 6.4, 3.27]], "Sr": [[1.8, 9.6, 1.49], [3.08, 5.94, 6.15], [10.08, 2.95, 6.46], [7.62, 9.26, 8.84], [3.36, 10.42, 5.21]]}}, "density": {"method": "The volume that VASP's r²SCAN+rVV10 gave after the learned potential's quench.", "known_error": "It was 4% from the measured density (root mean square) in 45 oxide glasses and dense films.", "g_per_cm3": 3.01}, "thermal_conductivity": {"method": "Calculated by the harmonic theory of Allen and Feldman, in r²SCAN+rVV10 without spin, by our plane-wave PAW DFT code. That relaxed the cell's atoms again at its volume, to 0.003 eV/Å, and found its force constants by perturbation theory, at 500 eV and Γ. They were interpolated to 4×4×4 wavevectors, with the long-ranged forces of the Born charges. A mode's diffusivity sums its couplings to the others by the heat flux, and we gave that sum's delta function a Gaussian's standard deviation of 1.8 meV, which is four spacings of the lower half of the modes. The modes have Bose–Einstein statistics, and the structure is frozen at every temperature. Anharmonicity, the long free paths of sound waves, any electrons' heat and a film's interfaces are left out.", "known_error": "It usually reads low, and it failed its check on films. For about 55 bulk oxide glasses at room temperature, it gave a median 0.8 of the measured value, and 0.65 to 1.1 for eight in ten. About a quarter of those were measured as diffusivities, which we multiplied by our own heat capacities. For 19 oxide and nitride films the median was 0.8 too, but that range was 0.5 to 1.6, and it predicted the changes between one laboratory's films no better than assuming none. In–Zn and In–Ga–Zn oxides read 0.45 to 0.75, and no oxide of Hf or Zr could be checked. Other temperatures are nearly unchecked, and the cold values can be much lower still, as Si₃N₄'s was at 100 K.", "at_300_k_w_per_m_k": 0.959, "along_x_y_and_z_at_300_k_w_per_m_k": [0.992, 0.822, 1.06], "by_temperature_w_per_m_k": {"100 K": 0.391, "150 K": 0.601, "200 K": 0.757, "250 K": 0.872, "300 K": 0.959, "400 K": 1.08, "500 K": 1.15, "600 K": 1.2}}, "dielectric_response": {"method": "Perturbation theory in r²SCAN+rVV10 by our DFT code, on a shifted 2×2×2 mesh, with the ions' part from the harmonic modes at Γ. One soft mode can dominate that part in a cell.", "known_error": "These weren't themselves checked against measurements. In 356 oxide cells both constants were a median 2% above those of a method in VASP, whose static constant erred by about 25% against measured oxides. That one was 1.6 to 1.8 times too high for five of nine films with much La or Zr, and only 0.4 to 0.6 of the four highest measured constants, those of Nb₂O₅, SrTa₂O₆, LaLuO₃ and a bismuth borate.", "electronic_dielectric_constant": 3.27, "static_dielectric_constant": 8.2, "mean_born_charges_e": {"Al": 2.7, "B": 2.06, "N": -2.24, "O": -1.92, "Si": 3.11, "Sr": 2.51}}, "run_times": ["r²SCAN+rVV10 relaxation, perturbation theory with a field and Allen–Feldman sums in our DFT code (96 atoms): 382 s on 16 vCPUs (AMD EPYC)."]}